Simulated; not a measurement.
{"formula": "La2Mn3Sb3O14", "space_group": "C2/m", "property": "phonon spectrum", "method": {"name": "harmonic phonons by finite displacements in r²SCAN+U", "program": "Our DFT code for the forces and phonopy 4.13 for the interpolation, with our own scripts for the force constants and sums", "known_error": "In our tests of r²SCAN, 11 of 136 crystals with a measured structure had an imaginary mode, and in 7 crystals whose lowest mode was at 20i to 73i cm⁻¹, VASP's lay within 9 cm⁻¹ of it."}, "notes": ["The force constants are from frozen waves at 8 distinct wavevectors, on a superlattice that is at least 14 Å across.", "Its magnetic state has less symmetry than its space group, as has any distortion that comes with it, which can split modes, and where it makes two kinds of one named point, the softer is listed.", "The LO–TO splitting is from Born charges and ε∞ found by perturbation theory in our DFT code with PBEsol+U, on the crystal as relaxed in PBEsol+U, with a U of 3.9 eV on Mn, so the longitudinal modes and the highest frequency are less sure than the rest.", "The zone's boundary is listed only where a wave doubles the cell.", "The forces are those of its calculated ferrimagnetic order at 0 K.", "The dispersion's lines are in the reciprocal axes of the conventional cell, and run from Γ up to the wave that doubles the primitive cell. A point with * is interpolated, which is least sure for the lowest branches, and can make a real mode imaginary. At ζ = 0 the longitudinal modes have their shift for that direction. The moments make some equivalent directions unlike. Each line is only one of those, and its indices don't say which.", "A negative frequency is an imaginary one.", "Wavevectors q are in the reciprocal axes of the conventional cell.", "The values leave out spin–orbit coupling.", "The remaining notes are on the crystal's structure and ground state.", "In our tests on oxides of divalent Mn or Ni, the gap in r²SCAN with a U was mostly too narrow, by up to 1.8 eV.", "r²SCAN+U can choose the wrong magnetic order, or give one to a crystal that really has none."], "caution": "Some of these results are doubtful; see the notes after them.", "structure": {"cell": {"a": 12.683, "b": 7.364, "c": 7.272, "beta": 124.67}, "sites": [["La", "2a", 0, 0, 0], ["La", "2c", 0, 0, 0.5], ["Mn", "2b", 0, 0.5, 0], ["Mn", "4f", 0.25, 0.25, 0.5], ["Sb", "2d", 0, 0.5, 0.5], ["Sb", "4e", 0.25, 0.25, 0], ["O", "4i", 0.1452, 0, 0.398], ["O", "4i", 0.1749, 0, 0.9169], ["O", "4i", 0.4321, 0, 0.6849], ["O", "8j", 0.1241, 0.3005, 0.6731], ["O", "8j", 0.1287, 0.2908, 0.076]], "relaxed_in": "r²SCAN+U (U = 1.7 eV on Mn)", "starting_structure": "a calculated one from the Materials Project"}, "values": {"has_imaginary_modes": true, "most_imaginary_frequency_cm-1": -92, "most_imaginary_at": "Γ", "highest_frequency_cm-1": 790, "optical_frequencies_at_gamma_cm-1": [-92, -60, 31, 44, 97, 109, 115, 121, 121, 132, 143, 149, 160, 172, 180, 194, 205, 207, 217, 228, 235, 240, 263, 268, 278, 281, 289, 290, 297, 308, 314, 315, 330, 335, 340, 340, 341, 354, 365, 382, 383, 387, 411, 433, 441, 443, 448, 471, 473, 505, 515, 521, 597, 606, 626, 649, 653, 698, 708, 722, 733, 771, 774], "frequencies_at_zone_boundary_cm-1": {"q = (1, 0, 1/2)": [-88, -49, -6, 66, 72, 92, 96, 106, 122, 124, 125, 138, 140, 153, 155, 163, 170, 172, 178, 193, 208, 214, 214, 245, 245, 262, 273, 276, 279, 290, 291, 292, 311, 315, 319, 322, 329, 331, 336, 345, 359, 369, 381, 406, 408, 414, 424, 436, 456, 468, 476, 488, 515, 521, 588, 592, 605, 617, 643, 680, 695, 700, 722, 770, 776, 780], "q = (1, 0, 0)": [-87, -53, 43, 53, 89, 94, 95, 97, 101, 117, 125, 141, 144, 158, 170, 170, 176, 178, 189, 195, 202, 205, 219, 237, 244, 245, 267, 268, 279, 284, 291, 301, 305, 318, 319, 323, 330, 344, 347, 355, 356, 371, 382, 386, 401, 412, 418, 427, 449, 470, 489, 501, 505, 543, 579, 583, 617, 640, 650, 656, 657, 705, 747, 748, 777, 785], "q = (0, 0, 1/2)": [-86, -18, 34, 58, 78, 79, 88, 95, 119, 128, 134, 140, 143, 147, 157, 165, 165, 171, 196, 198, 209, 221, 224, 246, 250, 252, 255, 280, 281, 285, 298, 301, 307, 317, 324, 326, 327, 330, 339, 355, 365, 376, 381, 389, 406, 407, 422, 424, 458, 463, 484, 488, 507, 517, 532, 588, 617, 649, 655, 674, 692, 713, 719, 753, 779, 788], "q = (1/2, 1/2, 0)": [-68, -54, 38, 53, 77, 88, 88, 98, 99, 118, 134, 138, 143, 161, 164, 169, 175, 190, 195, 196, 202, 208, 224, 228, 229, 236, 246, 262, 284, 291, 291, 305, 313, 318, 327, 328, 332, 338, 349, 356, 367, 379, 387, 394, 405, 411, 417, 424, 463, 466, 488, 492, 507, 539, 557, 600, 616, 631, 658, 658, 693, 706, 709, 754, 780, 782], "q = (1/2, 1/2, 1/2)": [-68, -61, -20, 64, 65, 83, 83, 103, 123, 125, 132, 143, 147, 161, 164, 170, 182, 189, 195, 206, 207, 212, 214, 218, 221, 251, 262, 264, 268, 288, 301, 304, 304, 310, 322, 333, 334, 338, 340, 347, 366, 369, 376, 401, 408, 419, 424, 424, 460, 470, 475, 490, 510, 533, 572, 581, 604, 618, 658, 672, 693, 706, 740, 749, 776, 787]}, "dispersion_cm-1": {"(ζ, 0, 0)": {"ζ = 0": [-92, -49, 0, 0, 0, 31, 68, 97, 109, 118, 121, 121, 132, 145, 149, 160, 172, 181, 194, 207, 207, 217, 228, 235, 258, 268, 271, 278, 281, 290, 290, 297, 310, 314, 315, 330, 339, 340, 341, 354, 365, 375, 382, 383, 387, 423, 441, 443, 448, 471, 472, 497, 505, 515, 521, 597, 606, 627, 649, 696, 708, 722, 728, 733, 771, 774], "ζ = 1/2*": [-90, -22, -16, 51, 57, 83, 96, 105, 108, 114, 120, 131, 140, 152, 158, 164, 167, 171, 178, 200, 214, 221, 227, 239, 245, 249, 271, 272, 283, 285, 296, 299, 312, 313, 319, 326, 331, 340, 347, 359, 362, 373, 377, 383, 389, 423, 430, 430, 449, 467, 487, 498, 505, 534, 544, 589, 611, 632, 641, 676, 692, 713, 737, 745, 774, 778], "ζ = 1": [-87, -53, 43, 53, 89, 94, 95, 97, 101, 117, 125, 141, 144, 158, 170, 170, 176, 178, 189, 195, 202, 205, 219, 237, 244, 245, 267, 268, 279, 284, 291, 301, 305, 318, 319, 323, 330, 344, 347, 355, 356, 371, 382, 386, 401, 412, 418, 427, 449, 470, 489, 501, 505, 543, 579, 583, 617, 640, 650, 656, 657, 705, 747, 748, 777, 785]}, "(0, ζ, 0)": {"ζ = 0": [-85, -60, 0, 0, 0, 33, 44, 97, 109, 115, 121, 125, 132, 143, 149, 161, 173, 180, 194, 205, 207, 218, 235, 240, 242, 263, 270, 278, 281, 290, 293, 297, 308, 314, 315, 335, 340, 340, 341, 354, 364, 365, 382, 387, 411, 428, 433, 441, 448, 471, 473, 504, 505, 515, 521, 597, 606, 626, 653, 694, 700, 722, 728, 733, 771, 774], "ζ = 1/2*": [-68, -48, -32, 38, 57, 78, 95, 109, 117, 120, 121, 140, 146, 151, 156, 170, 185, 186, 199, 203, 209, 216, 220, 226, 229, 231, 239, 248, 288, 290, 298, 309, 311, 315, 323, 335, 338, 342, 348, 355, 361, 379, 385, 391, 402, 411, 420, 423, 463, 465, 488, 494, 508, 539, 554, 607, 613, 626, 654, 669, 686, 693, 725, 763, 772, 785], "ζ = 1": [-87, -53, 43, 53, 89, 94, 95, 97, 101, 117, 125, 141, 144, 158, 170, 170, 176, 178, 189, 195, 202, 205, 219, 237, 244, 245, 267, 268, 279, 284, 291, 301, 305, 318, 319, 323, 330, 344, 347, 355, 356, 371, 382, 386, 401, 412, 418, 427, 449, 470, 489, 501, 505, 543, 579, 583, 617, 640, 650, 656, 657, 705, 747, 748, 777, 785]}, "(0, 0, ζ)": {"ζ = 0": [-92, 0, 0, 0, 29, 33, 45, 97, 109, 116, 121, 124, 132, 145, 149, 160, 172, 180, 194, 207, 213, 217, 228, 238, 251, 263, 268, 278, 281, 289, 292, 297, 311, 315, 330, 331, 339, 340, 341, 354, 362, 365, 382, 383, 387, 432, 441, 443, 444, 471, 472, 496, 505, 515, 521, 597, 606, 649, 650, 680, 708, 722, 728, 733, 771, 774], "ζ = 1/4*": [-89, 29, 36, 45, 50, 60, 93, 94, 113, 117, 125, 132, 137, 139, 150, 154, 155, 178, 199, 207, 215, 226, 230, 237, 246, 256, 265, 282, 286, 287, 291, 292, 316, 319, 321, 325, 333, 334, 340, 358, 360, 371, 379, 385, 399, 423, 430, 432, 452, 467, 479, 491, 508, 516, 528, 592, 611, 649, 651, 679, 703, 715, 720, 747, 775, 781], "ζ = 1/2": [-86, -18, 34, 58, 78, 79, 88, 95, 119, 128, 134, 140, 143, 147, 157, 165, 165, 171, 196, 198, 209, 221, 224, 246, 250, 252, 255, 280, 281, 285, 298, 301, 307, 317, 324, 326, 327, 330, 339, 355, 365, 376, 381, 389, 406, 407, 422, 424, 458, 463, 484, 488, 507, 517, 532, 588, 617, 649, 655, 674, 692, 713, 719, 753, 779, 788]}}, "density_of_states": {"bin_width_cm-1": 40, "percent_of_modes": [1, 4, 7, 8, 7, 8, 6, 9, 9, 6, 6, 4, 4, 2, 2, 3, 3, 3, 3, 3], "percent_imaginary": 3.3}, "mean_frequency_cm-1": null, "zero_point_energy_meV_per_atom": null, "vibrational_entropy_J_per_K_mol_atoms": null, "isochoric_heat_capacity_J_per_K_mol_atoms": null}, "ground_state": {"method": "r²SCAN+U", "program": "our DFT code", "energy_above_hull_meV_per_atom": 46, "magnetic_order": "ferrimagnetic", "kind_of_order_is_decided_in_this_method": false}, "notes_on_the_results": {"notes": ["There are imaginary modes at 8 of the 8 wavevectors that were calculated. The lowest calculated mode is 92i cm⁻¹ at Γ. It has 87% of its kinetic energy on Mn. Mn moves furthest. So the crystal would distort at 0 K, unless zero-point motion prevents it. Heat can make such a structure stable, which harmonic phonons can't show.", "The optical frequencies at Γ are without the shift of the longitudinal modes, which takes none above the highest.", "The sums over the modes don't count as values, since they need every mode to be real. With every imaginary mode, which is 3.3% of all, taken as a real one of the same size, the sums over the zone give a mean frequency of 339 cm⁻¹, a zero-point energy of 63.0 meV per atom, and at 298 K an entropy of 21.6 and a heat capacity of 19.5 J/(K·mol of atoms).", "The remaining notes are on the crystal's structure and ground state.", "The magnetic order is undecided, since the lowest states are too close to rank with confidence.", "The gap depends on the order: in r²SCAN+U and on the same k-points, another state, with opposed spins and no net moment, has a gap that is 0.16 eV wider."]}, "run_times": {"this_property": ["Our DFT code, r²SCAN+U single point, 323 runs (spin-polarised): from 76 s (22 atoms, 192 k-points) to 7.9 min (44 atoms, 96 k-points) on 16 vCPUs (Intel Xeon), summing to 20 h.", "Our DFT code, PBEsol+U single point, 6 runs (22 atoms, spin-polarised): from 18 s (3×3×3 k-mesh, light settings) to 48 s (36 k-points) on 4 vCPUs (Intel Xeon), summing to 3.5 min.", "Our DFT code, PBEsol+U single point (22 atoms, 5×5×5 k-mesh, spin-polarised): 54 s on 16 vCPUs (Intel Xeon).", "Our DFT code, PBEsol+U search for the lowest filling of the orbitals, 3 runs (22 atoms, spin-polarised, light settings): from 18 s (2×2×2 k-mesh) to 27 s (12 k-points) on 4 vCPUs (Intel Xeon), summing to 69 s.", "Our DFT code, PBEsol+U relaxation, 2 runs (22 atoms, spin-polarised): 14 s (36 k-points, 5 steps) and 81 s (4×4×4 k-mesh, 11 steps) on 16 vCPUs (Intel Xeon).", "Our DFT code, PBEsol+U single point with band energies, 3 runs (22 atoms, 5×5×5 k-mesh, spin-polarised): from 49 s (bands at 55 k-points) to 65 s (bands at 114 k-points) on 16 vCPUs (Intel Xeon), summing to 2.8 min.", "Our DFT code, PBEsol+U DFPT permittivity and Born charges with their ground state (22 atoms, 108 k-points, further k-points of its own for the field's response, spin-polarised): 3.4 min on 16 vCPUs (Intel Xeon).", "phonopy, phonon spectrum and thermal properties from given force constants (22 atoms): 11 s on 4 vCPUs (AMD EPYC).", "phonopy, phonon density of states from given force constants (22 atoms): 5 s on 4 vCPUs (AMD EPYC).", "phonopy, phonon dispersion from given force constants (22 atoms): 1 s on 4 vCPUs (AMD EPYC).", "Together these used 319 vCPU-hours."]}}